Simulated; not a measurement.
{"formula": "Sr2MgTe3", "space_group": "Pnma", "property": "orbital make-up of the electronic states", "method": {"name": "r²SCAN+rVV10, with Löwdin's projections of the states", "program": "our DFT code", "known_error": "In our tests on 61 crystals, our DFT code and VASP agreed within 0.05 eV on a centre and 1 point on a share nine times in ten, but another choice of orbitals often changes a share by 10 to 60% of itself, and typically moves a centre by 0.1 eV, or by 0.3 for an early metal's d and 0.7 for a metal's p."}, "notes": ["Our DFT code projects the states on free atoms' orbitals, made orthogonal by Löwdin's method, and our own script averages over energy, so counts and shares are approximate.", "A shell's centre is the mean energy of the middle 80% of its filled states, over all its element's atoms, and its marks are the means around their 10% and 90% points. Its count includes its share of the bonds, so a formally empty shell has one too.", "Energies are from the valence-band top, and states are counted down to −17 eV. A shell may have gaps between its marks, so its centre is a mean and needn't be a level. Weight in a distant band can pull a mark far out, and the centre too.", "The shares of the highest filled and the lowest empty state are means over any states that are degenerate with them. Those within 0.3 eV can differ, since a flatter band nearby can outweigh that state.", "The rest of the states lies in shells that aren't named, such as most elements' outer s, or in no orbital, as between the atoms. Most metals' empty p shells aren't projected on, so their neighbours' counts and shares take in part of that weight.", "The empty d shell of Sr is projected on for the shares, and not for the counts.", "The d shell of Sr is wide enough to take in part of the neighbours' states, so its weight in the filled states can be too high.", "These states are calculated without spin–orbit coupling, which would split Te 5p.", "The remaining notes are on the crystal's structure and ground state.", "The gap in r²SCAN+rVV10 is typically 20 to 30% too narrow, by our tests.", "With spin–orbit coupling a gap in r²SCAN+rVV10 is usually too narrow, so it needn't be nearer the real one than the gap without."], "caution": "The crystal's structure or ground state is in some doubt; see the notes after the results.", "structure": {"cell": {"a": 9.527, "b": 4.583, "c": 18.557}, "sites": [["Sr", "4c", 0.0719, 0.25, 0.2148], ["Sr", "4c", 0.2389, 0.25, 0.9616], ["Mg", "4c", 0.1239, 0.25, 0.6344], ["Te", "4c", 0.0213, 0.25, 0.4042], ["Te", "4c", 0.1923, 0.25, 0.7785], ["Te", "4c", 0.3849, 0.25, 0.5725]], "relaxed_in": "r²SCAN+rVV10", "starting_structure": "a calculated one from the Alexandria database"}, "values": {"filled_shells": {"Te 5s": {"electrons_per_atom": 1.9, "centre_eV": -10.09, "lower_mark_eV": -10.5, "upper_mark_eV": -9.4}, "Te 5p": {"electrons_per_atom": 5.4, "centre_eV": -1.62, "lower_mark_eV": -3.1, "upper_mark_eV": -0.5}}, "shares_within_0.3_eV_of_the_valence_band_top_percent": {"Te 5p": 91, "Sr 4d": 6, "the rest": 2}, "shares_within_0.3_eV_of_the_conduction_band_bottom_percent": {"Sr 4d": 80, "Te 5p": 4, "the rest": 16}, "shares_of_the_highest_filled_state_percent": {"Te 5p": 94, "Sr 4d": 4, "the rest": 2}, "shares_of_the_lowest_empty_state_percent": {"Sr 4d": 85, "Te 5p": 1, "the rest": 14}}, "ground_state": {"method": "r²SCAN+rVV10", "program": "our DFT code", "energy_above_hull_meV_per_atom": 59, "magnetic_order": "none"}, "notes_on_the_results": {"notes": ["The remaining notes are on the crystal's structure and ground state.", "The ground state's band edges weren't searched for again with spin–orbit coupling, so its gap with that may be too wide."]}, "run_times": {"this_property": ["Our DFT code, r²SCAN+rVV10 single point with density of states, 2 runs (24 atoms, 54 k-points, 216-point k-mesh for the density of states): 98 s each on 16 vCPUs (AMD EPYC).", "Of these, the runs added for the analysis of the shells (methods run: r²SCAN+rVV10) used 26 vCPU-minutes.", "Of these, the runs added for the analysis of the band edges (methods run: r²SCAN+rVV10) used 26 vCPU-minutes.", "A calculation may also rest on runs that weren't added for it."]}}